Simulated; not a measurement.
{"formula": "K2SnTeSe2", "space_group": "P-1", "property": "electric field gradients and quadrupole couplings", "method": {"name": "r²SCAN+rVV10", "program": "dft", "known_error": "In our tests on 74 crystals, 83 quadrupole couplings of various elements lay typically 10% from the measured ones, and within 25% four times in five, though small ones can be far off."}, "notes": ["The gradients are for atoms at rest. Vzz is the tensor's principal value of largest size. A coupling is the size of eQVzz/h, for the isotope's tabulated quadrupole moment Q (Stone, IAEA, INDC(NDS)-0833, 2021). A site's number counts its element's sites in the structure's order.", "Spin–orbit coupling is left out, which can move the gradients at and beside Sn and Te. In our tests it moved some heavy elements' by next to nothing, and Bi's in Bi₂Se₃ by over half.", "The remaining notes are on the crystal's structure and ground state.", "The gap in r²SCAN+rVV10 is typically 20 to 30% too narrow, by our tests."], "caution": "Some of these results are doubtful; see the notes after them.", "structure": {"cell": {"a": 6.941, "b": 7.541, "c": 8.852, "alpha": 75.55, "beta": 77.47, "gamma": 68.44}, "sites": [["K", "2i", 0.1159, 0.2195, 0.0862], ["K", "2i", 0.3766, 0.5022, 0.3081], ["Sn", "2i", 0.3334, 0.0699, 0.6967], ["Te", "2i", 0.2624, 0.9387, 0.4458], ["Se", "2i", 0.1368, 0.4166, 0.7086], ["Se", "2i", 0.3497, 0.8116, 0.9371]], "relaxed_in": "r²SCAN+rVV10", "starting_structure": "a calculated one from the Open Quantum Materials Database"}, "values": {"sites": {"K1": {"Vzz_1e21_V_per_m2": 0.74, "asymmetry": 0.47, "Vzz_axis": "at 70° to its shortest bond (to Se)", "isotope": "39K", "quadrupole_coupling_size_MHz": 1.08, "highest_NQR_line_MHz": 0.56}, "K2": {"Vzz_1e21_V_per_m2": -1.47, "asymmetry": 0.74, "Vzz_axis": "at 35° to its shortest bond (to Se)", "isotope": "39K", "quadrupole_coupling_size_MHz": 2.14, "highest_NQR_line_MHz": 1.16}, "Sn": {"Vzz_1e21_V_per_m2": 11.9, "asymmetry": 0.85}, "Te": {"Vzz_1e21_V_per_m2": -48.7, "asymmetry": 0.5}, "Se1": {"Vzz_1e21_V_per_m2": 38.1, "asymmetry": 0.09}, "Se2": {"Vzz_1e21_V_per_m2": 37.9, "asymmetry": 0.05}}}, "ground_state": {"method": "r²SCAN+rVV10", "program": "dft", "energy_above_hull_meV_per_atom": 33, "magnetic_order": "none"}, "notes_on_the_results": {"notes": ["Where the asymmetry is near 1, Vzz's sign and axis say little."]}, "run_times": {"this_property": ["r²SCAN+rVV10 single point with electric field gradients (12 atoms, 100 k-points): 21 s on 16 vCPUs (Intel Xeon)."]}}